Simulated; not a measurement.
{"formula": "Na3NpSb2Te6", "space_group": "C2/m", "property": "Mössbauer parameters", "of": {"nucleus": "237Np"}, "method": {"name": "r²SCAN+rVV10", "program": "dft", "known_error": "In our tests its isomer shifts missed 6 measured ones by 6 mm/s on average, of a range of 92."}, "notes": ["The parameters are for atoms at rest. They are calculated with harder PAW data than usual. Velocities are for the γ ray of 59.54 keV. The coupling is eQVzz, for the ground level's tabulated quadrupole moment Q of +3886 mb (Stone, IAEA, INDC(NDS)-0833, 2021).", "The isomer shift is against NpAl₂, from the density at the nucleus by a straight line that is fitted to the measured shifts of 6 sites. So few sites, of which only one is in a metal, make the known error itself unsure. The one of Np(VI) was missed by 16 mm/s when it was left out of the fit. We haven't compared this nucleus's calculated couplings with measured ones.", "Spin–orbit coupling is left out, which can move the gradients at and beside Np, Sb and Te. In our tests it moved some heavy elements' by next to nothing, and Bi's in Bi₂Se₃ by over half.", "The gradients are those of the magnetic state, whose order, uneven filling of the orbitals or slight distortion can give a site a gradient or an asymmetry that the structure's symmetry forbids.", "The remaining notes are on the crystal's structure and ground state.", "A partly filled 5f shell has several states in r²SCAN, and a calculation can end in one that is up to 0.1 eV per atom above the lowest, with another gap and another ranking of the magnetic orders.", "The ground state's moments on neptunium are the spins alone, without the orbital moments that spin–orbit coupling brings. The real moments on neptunium, and their order, may be quite different, or they may vanish.", "Spin–orbit coupling, which is left out, splits the 5f bands of neptunium, and may change the band gap markedly.", "With moments on an open 5f shell, the gap in r²SCAN+rVV10 was typically one to two thirds of HSE06's in our tests, both without spin–orbit coupling, which may narrow them.", "r²SCAN+rVV10 can choose the wrong magnetic order, or give one to a crystal that really has none."], "values": {"sites": {"Np": {"isomer_shift_mm_per_s": 22, "quadrupole_coupling_mm_per_s": null}}}, "structure": {"cell": {"a": 7.679, "b": 13.302, "c": 7.879, "beta": 108.93}, "sites": [["Na", "2a", 0, 0, 0], ["Na", "4g", 0, 0.3328, 0], ["Np", "2d", 0, 0.5, 0.5], ["Sb", "4h", 0, 0.1671, 0.5], ["Te", "4i", 0.2381, 0, 0.7377], ["Te", "8j", 0.2491, 0.3292, 0.7359]], "relaxed_in": "r²SCAN+rVV10", "starting_structure": "a calculated one from the Alexandria database"}, "ground_state": {"method": "r²SCAN+rVV10", "program": "dft", "energy_above_hull_meV_per_atom": null, "magnetic_order": "antiferromagnetic"}, "notes_on_the_results": {"notes": ["At Np the calculation gives a quadrupole coupling eQVzz of +2.80 mm/s, from Vzz = +1.43 at 62° to its shortest bond (to Te) and η = 0.60, with Vzz in 10²¹ V/m².", "No quadrupole coupling is given as a value, since the f shell may be partly filled, and this calculation can't be relied on for which of its orbitals are filled.", "No hyperfine field is given, since at Np it usually comes mostly from the 5f electrons' orbital moment, which needs spin–orbit coupling.", "The remaining notes are on the crystal's structure and ground state.", "The spins lie 7.7 Å or more apart and hardly couple, so they would be paramagnetic at all but the lowest temperatures.", "The f electrons can settle in several states here, and a plain start needn't reach the lowest. So after a first relaxation and search of the magnetic orders, the DFT code searched for it, on coarse settings and with no symmetry imposed. The r²SCAN+rVV10 structure and order were then found again, starting from that search's orbitals. A lower state may still exist, as in a larger cell. The crystal isn't compared with competing phases, since their orbitals weren't searched in that way. The ground state wasn't run with spin–orbit coupling, since such a run can't be started from chosen orbitals here."]}, "run_times": {"this_property": ["r²SCAN+rVV10 single point with electric field gradients (24 atoms, 64 k-points, spin-polarised, 800 eV cutoff): 11 min on 32 vCPUs (Intel Xeon)."]}}